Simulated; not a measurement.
{"material": "amorphous Y₁O₁.₂₉N₀.₁₄ on monolayer WS₂", "family": "amorphous insulators on monolayer channels", "design": {"channel": "WS2", "host": "Y", "guest": "Y", "share": 0.4, "nitrogen": 0.1}, "what": "one periodic stack of amorphous Y₁O₁.₂₉N₀.₁₄ and monolayer WS₂, with two interfaces", "formula": "W12Y45H8N7O61S24", "method": "A stack is periodic, with one perfect trigonal prismatic sheet of 12 formula units between the two faces of a film of the insulator. The film was melted and quenched alone by the learned potential PET-MAD, with every mass set to 25 u, and four hydrogens on each face, which extra anions balance (two H₂O in an oxide). Restraints kept it within 21 Å, the anions apart, and each hydrogen on an anion near its face. That potential, with D3's dispersion, laid the sheet on the film and set the stack's height. Then r²SCAN+rVV10 relaxed its atoms for up to about eight steps at Γ, and r²SCAN at one other k-point lined up the sheet and the film's middle by the potentials at their atoms. The insulator's edges are medians over 6 cells of the glass alone, which PET-MAD quenched and r²SCAN relaxed. They are from PBE0 with 1/ε∞ of exact exchange, in one snapshot of PET-MAD's zero-point and 300 K vibrations. The sheet is cut from the 2H crystal, as r²SCAN+rVV10 relaxes that. Its edges are the free sheet's in HSE06, each moved as spin–orbit coupling moves r²SCAN's. The code is our DFT code, but for the crystal, the spin–orbit shifts and the glass's ε∞, which are VASP's.", "check_against_measurements": {"summary": "This method failed its check, against 20 barriers for holes by photoemission on MoS₂ and WS₂ of one or more layers. A change of insulator was 1.31 eV off (root mean square), where 0.5 was allowed and predicting no change gives 1.28. The values were 1.0 eV off, and the worst, one each of TiO₂ and ZnO, 2.5 eV. Three changes of channel on silica were 0.95 eV off, against 0.57. Six conduction edges by internal photoemission were from 0.4 eV too low to 1.4 eV too high. These figures are from before hydrogen was tethered to the anions in the melt. The channel's gap, which the barrier for electrons subtracts, is unchecked, as are the density, the permittivity and the bonds.", "properties": {}}, "caveats": ["The barriers rest on the dipoles of the film's faces, which the potential and the assumed amount of hydrogen set, and the standard errors leave that out. The potential feels no long-range field, and nothing keeps a film unpolarised. So a stack's barriers are for the film's middle, between faces whose own can differ by 2 eV. An insulator that is grown on a sheet may meet it quite differently, and its screening of the sheet's gap isn't included.", "A stack has a gap if r²SCAN gives it over 0.3 eV at its one k-point. The others are averaged in, and the mean is unsound if they are the majority.", "By our own rule, a cell is partly crystallised if its cations' strongest Bragg peak is over half a perfect crystal's. Glassy ones have 0.15 to 0.4 of it, and some lie between.", "The hybrid's gaps of these glasses can miss those of real films by about 2 eV either way. Silica's is 9.9 eV against a measured 8.9 (Afanas'ev and Stesmans, 2000).", "The quick quench leaves defects in some films, such as molecules of water, or silicon with under four anions."], "against_photoemission": "This very pair wasn't compared. In the check's Y₂O₃ on monolayer WS₂, the barrier for holes is 1.40 eV below one group's measured value. Nitrogen moves the valence edge, and this design may miss by another amount.", "this_stack": {"electron_barrier_ev": null, "hole_barrier_ev": null, "r2scan_gap_at_one_k_point_ev": 0.103}, "mean_of_all_stacks": {"electron_barrier_ev": null, "hole_barrier_ev": null, "percent_with_a_gap": 37.5}, "partly_crystallised": false, "strongest_bragg_peak_of_the_cations": 0.326, "closest_pair_across_without_hydrogen": {"atoms": "S–O", "angstrom": 2.98}, "hydrogens_on_no_anion": 0, "oxygens_with_two_or_more_hydrogens": 0, "quench_ps": 14.4, "structure_from_learned_potential": {"lattice_angstrom": [[10.97, 0.0, 0.0], [-5.485, 9.5, 0.0], [0.0, 0.0, 24.224]], "sites_fractional": [["W", 0.1894, 0.6735, 0.0665], ["S", 0.8541, 0.3399, 0.0021], ["S", 0.8556, 0.3405, 0.1312], ["W", 0.3562, 0.0062, 0.0673], ["S", 0.0226, 0.6725, 0.0019], ["S", 0.022, 0.6742, 0.1307], ["W", 0.1893, 0.1734, 0.0667], ["S", 0.8547, 0.838, 0.0009], ["S", 0.8564, 0.8384, 0.1293], ["W", 0.3552, 0.508, 0.0671], ["S", 0.0219, 0.1737, 0.0021], ["S", 0.0216, 0.1736, 0.1302], ["W", 0.5217, 0.8396, 0.066], ["S", 0.1884, 0.5064, 0.002], ["S", 0.1875, 0.5064, 0.1311], ["W", 0.5228, 0.3395, 0.068], ["S", 0.1916, 0.0081, 0.002], ["S", 0.1878, 0.0066, 0.131], ["W", 0.6877, 0.6722, 0.0661], ["S", 0.3586, 0.3424, 0.0044], ["S", 0.3544, 0.3403, 0.1316], ["W", 0.8551, 0.0057, 0.0657], ["S", 0.5214, 0.6727, 0.0013], ["S", 0.5228, 0.6745, 0.131], ["W", 0.6885, 0.1735, 0.0669], ["S", 0.3553, 0.84, 0.0017], ["S", 0.356, 0.8393, 0.1314], ["W", 0.8554, 0.5064, 0.0665], ["S", 0.5217, 0.1729, 0.0034], ["S", 0.5223, 0.1729, 0.1323], ["W", 0.0233, 0.84, 0.0655], ["S", 0.688, 0.5043, 0.0027], ["S", 0.69, 0.5081, 0.1315], ["W", 0.0213, 0.3406, 0.0663], ["S", 0.689, 0.0075, 0.0015], ["S", 0.6888, 0.0061, 0.1301], ["O", 0.9685, 0.1299, 0.7869], ["Y", 0.6817, 0.6452, 0.7353], ["N", 0.7666, 0.8544, 0.338], ["O", 0.4348, 0.713, 0.33], ["O", 0.1872, 0.2941, 0.5249], ["O", 0.5002, 0.1439, 0.7216], ["Y", 0.0798, 0.5739, 0.8352], ["O", 0.8601, 0.6901, 0.6808], ["Y", 0.0472, 0.6814, 0.7101], ["O", 0.8307, 0.8318, 0.7856], ["Y", 0.3928, 0.406, 0.4596], ["O", 0.6758, 0.0312, 0.3991], ["Y", 0.0351, 0.3298, 0.7382], ["O", 0.2965, 0.6151, 0.8626], ["O", 0.5772, 0.1661, 0.4805], ["O", 0.6837, 0.3669, 0.3736], ["O", 0.8772, 0.3999, 0.7895], ["Y", 0.3669, 0.6013, 0.7231], ["Y", 0.9471, 0.1229, 0.875], ["Y", 0.9041, 0.7618, 0.8571], ["O", 0.2673, 0.8559, 0.6854], ["O", 0.6988, 0.6659, 0.5933], ["Y", 0.8514, 0.8758, 0.6274], ["N", 0.6115, 0.5969, 0.4193], ["Y", 0.6202, 0.1502, 0.3458], ["O", 0.2408, 0.2649, 0.8894], ["O", 0.4484, 0.5811, 0.5193], ["Y", 0.2706, 0.7877, 0.3591], ["N", 0.8513, 0.3333, 0.5373], ["O", 0.1791, 0.5927, 0.5253], ["Y", 0.0737, 0.7083, 0.499], ["O", 0.8371, 0.9743, 0.2389], ["Y", 0.1393, 0.5443, 0.6124], ["O", 0.9254, 0.4572, 0.6658], ["Y", 0.4058, 0.2893, 0.7202], ["N", 0.5974, 0.0447, 0.5914], ["O", 0.1407, 0.5815, 0.3228], ["O", 0.2775, 0.1133, 0.7887], ["O", 0.0394, 0.9823, 0.876], ["Y", 0.5108, 0.9011, 0.6614], ["O", 0.3837, 0.8114, 0.4359], ["Y", 0.717, 0.4051, 0.848], ["O", 0.295, 0.9074, 0.5341], ["Y", 0.4122, 0.7604, 0.5314], ["O", 0.6874, 0.8477, 0.6867], ["Y", 0.5789, 0.7966, 0.405], ["O", 0.521, 0.661, 0.792], ["O", 0.9087, 0.5758, 0.8816], ["Y", 0.2051, 0.9334, 0.6117], ["Y", 0.8732, 0.7923, 0.2605], ["Y", 0.0548, 0.9887, 0.763], ["Y", 0.0585, 0.3889, 0.4797], ["O", 0.2929, 0.1676, 0.4423], ["Y", 0.5287, 0.2075, 0.5749], ["Y", 0.0657, 0.0762, 0.4783], ["N", 0.2667, 0.3804, 0.7603], ["O", 0.0622, 0.7015, 0.6025], ["O", 0.6455, 0.3594, 0.6385], ["O", 0.4978, 0.8806, 0.7613], ["O", 0.8875, 0.8615, 0.4697], ["Y", 0.366, 0.0136, 0.4534], ["O", 0.8924, 0.0728, 0.5828], ["O", 0.8668, 0.64, 0.3224], ["Y", 0.1302, 0.1838, 0.6047], ["O", 0.3422, 0.2061, 0.6239], ["Y", 0.9209, 0.4746, 0.3464], ["O", 0.06, 0.0022, 0.6734], ["Y", 0.824, 0.5465, 0.6036], ["O", 0.1528, 0.5682, 0.745], ["Y", 0.622, 0.5205, 0.3373], ["O", 0.1123, 0.2402, 0.3053], ["O", 0.49, 0.5073, 0.6861], ["O", 0.8496, 0.6068, 0.5138], ["O", 0.523, 0.221, 0.8798], ["O", 0.3734, 0.941, 0.8579], ["O", 0.3954, 0.3654, 0.3395], ["O", 0.083, 0.3316, 0.6476], ["O", 0.6357, 0.5571, 0.8732], ["N", 0.0762, 0.788, 0.793], ["O", 0.0465, 0.0352, 0.3856], ["O", 0.5783, 0.0155, 0.2678], ["Y", 0.607, 0.8192, 0.2692], ["O", 0.0123, 0.3533, 0.881], ["Y", 0.7273, 0.0842, 0.4983], ["Y", 0.4861, 0.8239, 0.8519], ["O", 0.1178, 0.9341, 0.2872], ["Y", 0.7202, 0.3177, 0.7179], ["O", 0.9638, 0.5052, 0.4342], ["N", 0.3755, 0.6746, 0.6268], ["O", 0.0744, 0.9792, 0.5602], ["O", 0.9332, 0.1679, 0.4505], ["O", 0.6266, 0.4284, 0.7683], ["O", 0.6278, 0.8543, 0.4957], ["Y", 0.3469, 0.958, 0.7662], ["O", 0.2291, 0.4359, 0.417], ["Y", 0.478, 0.5008, 0.5969], ["Y", 0.2746, 0.0744, 0.8766], ["Y", 0.9199, 0.8069, 0.3906], ["O", 0.7945, 0.1617, 0.709], ["O", 0.1324, 0.8249, 0.4194], ["Y", 0.7384, 0.4021, 0.4704], ["Y", 0.6967, 0.6885, 0.5026], ["O", 0.8456, 0.2581, 0.3243], ["O", 0.6502, 0.648, 0.2542], ["Y", 0.263, 0.4718, 0.3331], ["Y", 0.8346, 0.2171, 0.6171], ["Y", 0.7401, 0.9765, 0.7642], ["O", 0.5566, 0.4008, 0.5269], ["Y", 0.8922, 0.098, 0.3585], ["O", 0.7202, 0.9864, 0.8569], ["O", 0.3836, 0.0316, 0.3581], ["Y", 0.249, 0.1362, 0.3478], ["Y", 0.3715, 0.4703, 0.8398], ["H", 0.8576, 0.0209, 0.2037], ["H", 0.0743, 0.2153, 0.2685], ["H", 0.1772, 0.9345, 0.2578], ["H", 0.6361, 0.0755, 0.2382], ["H", 0.065, 0.3925, 0.9147], ["H", 0.522, 0.1316, 0.8779], ["H", 0.2485, 0.287, 0.9283], ["H", 0.6381, 0.5571, 0.9131]]}, "structure_after_r2scan": {"lattice_angstrom": [[10.97, 0.0, 0.0], [-5.485, 9.5, 0.0], [0.0, 0.0, 24.224]], "sites_fractional": [["W", 0.2086, 0.6486, 0.0704], ["S", 0.8744, 0.3154, 0.006], ["S", 0.8752, 0.3159, 0.1359], ["W", 0.3766, 0.9823, 0.0705], ["S", 0.0421, 0.6477, 0.0054], ["S", 0.0425, 0.6496, 0.1353], ["W", 0.2083, 0.1489, 0.0704], ["S", 0.8736, 0.8136, 0.0056], ["S", 0.8758, 0.8147, 0.135], ["W", 0.3748, 0.4822, 0.0709], ["S", 0.0402, 0.149, 0.0059], ["S", 0.0418, 0.1487, 0.1351], ["W", 0.541, 0.8141, 0.0698], ["S", 0.2082, 0.4815, 0.0059], ["S", 0.2083, 0.4824, 0.1357], ["W", 0.5432, 0.3152, 0.0716], ["S", 0.2102, 0.9831, 0.0053], ["S", 0.2087, 0.9818, 0.1345], ["W", 0.7073, 0.6477, 0.0709], ["S", 0.3782, 0.3162, 0.0072], ["S", 0.3747, 0.3149, 0.1359], ["W", 0.8747, 0.9812, 0.0705], ["S", 0.5409, 0.6473, 0.0055], ["S", 0.541, 0.6487, 0.1353], ["W", 0.7085, 0.1491, 0.0711], ["S", 0.375, 0.8152, 0.0052], ["S", 0.3755, 0.8149, 0.1352], ["W", 0.8754, 0.4825, 0.0708], ["S", 0.5434, 0.1493, 0.0064], ["S", 0.5418, 0.1479, 0.1361], ["W", 0.0421, 0.8148, 0.0698], ["S", 0.7081, 0.4809, 0.0062], ["S", 0.7092, 0.4828, 0.1362], ["W", 0.0413, 0.3158, 0.0709], ["S", 0.7088, 0.9829, 0.0057], ["S", 0.7068, 0.9801, 0.1348], ["O", 0.9642, 0.1326, 0.7847], ["Y", 0.6769, 0.657, 0.7315], ["N", 0.7521, 0.8479, 0.3381], ["O", 0.4265, 0.7173, 0.3272], ["O", 0.1758, 0.2958, 0.5204], ["O", 0.495, 0.1591, 0.7227], ["Y", 0.0714, 0.5812, 0.8357], ["O", 0.8616, 0.707, 0.6796], ["Y", 0.0422, 0.6876, 0.7092], ["O", 0.824, 0.84, 0.7843], ["Y", 0.3842, 0.4086, 0.4591], ["O", 0.6652, 0.0314, 0.3972], ["Y", 0.0298, 0.337, 0.7388], ["O", 0.2929, 0.6228, 0.8643], ["O", 0.5705, 0.1689, 0.4787], ["O", 0.6765, 0.3731, 0.3712], ["O", 0.8655, 0.4079, 0.7911], ["Y", 0.3587, 0.6097, 0.7224], ["Y", 0.9423, 0.1283, 0.8717], ["Y", 0.9, 0.7709, 0.8549], ["O", 0.2542, 0.8713, 0.6854], ["O", 0.6945, 0.6695, 0.5926], ["Y", 0.8449, 0.8831, 0.6231], ["N", 0.5997, 0.5973, 0.4183], ["Y", 0.6102, 0.154, 0.3454], ["O", 0.242, 0.2797, 0.8913], ["O", 0.4385, 0.5779, 0.5217], ["Y", 0.2594, 0.7894, 0.3573], ["N", 0.8368, 0.3439, 0.5391], ["O", 0.1698, 0.5891, 0.5236], ["Y", 0.0685, 0.7068, 0.4959], ["O", 0.8463, 0.0013, 0.249], ["Y", 0.1291, 0.5448, 0.6107], ["O", 0.9181, 0.4648, 0.6653], ["Y", 0.3989, 0.3011, 0.7192], ["N", 0.5957, 0.0604, 0.5935], ["O", 0.1318, 0.5836, 0.3196], ["O", 0.2637, 0.119, 0.7875], ["O", 0.0307, 0.9872, 0.882], ["Y", 0.5029, 0.9086, 0.66], ["O", 0.3685, 0.8097, 0.4336], ["Y", 0.7062, 0.4146, 0.8477], ["O", 0.2876, 0.9058, 0.5314], ["Y", 0.398, 0.7567, 0.531], ["O", 0.6837, 0.8588, 0.6841], ["Y", 0.5662, 0.7983, 0.4042], ["O", 0.5168, 0.6754, 0.7906], ["O", 0.8994, 0.583, 0.8835], ["Y", 0.1946, 0.9326, 0.6073], ["Y", 0.8779, 0.8111, 0.2668], ["Y", 0.0443, 0.9882, 0.7567], ["Y", 0.0535, 0.3913, 0.4757], ["O", 0.2849, 0.1718, 0.4385], ["Y", 0.5284, 0.2184, 0.5737], ["Y", 0.0572, 0.0806, 0.4748], ["N", 0.263, 0.3919, 0.7616], ["O", 0.055, 0.7046, 0.5988], ["O", 0.6346, 0.3776, 0.6385], ["O", 0.4911, 0.8913, 0.7588], ["O", 0.8643, 0.8756, 0.4695], ["Y", 0.357, 0.0165, 0.4517], ["O", 0.8854, 0.0805, 0.5788], ["O", 0.8641, 0.6485, 0.3235], ["Y", 0.124, 0.1912, 0.6016], ["O", 0.3425, 0.2317, 0.6211], ["Y", 0.9129, 0.477, 0.3437], ["O", 0.0538, 0.0137, 0.6683], ["Y", 0.8197, 0.5523, 0.5997], ["O", 0.1446, 0.5753, 0.7469], ["Y", 0.6155, 0.5266, 0.3356], ["O", 0.1044, 0.2463, 0.3056], ["O", 0.4824, 0.5184, 0.6855], ["O", 0.845, 0.6194, 0.5078], ["O", 0.5128, 0.2331, 0.8851], ["O", 0.3705, 0.9545, 0.8568], ["O", 0.3905, 0.3706, 0.3323], ["O", 0.0767, 0.336, 0.6477], ["O", 0.6265, 0.5669, 0.8747], ["N", 0.0681, 0.794, 0.7934], ["O", 0.0335, 0.0286, 0.3812], ["O", 0.5802, 0.0236, 0.2659], ["Y", 0.6038, 0.8252, 0.27], ["O", 0.0213, 0.3613, 0.8768], ["Y", 0.7206, 0.0846, 0.4968], ["Y", 0.4801, 0.833, 0.8484], ["O", 0.1238, 0.953, 0.2776], ["Y", 0.7147, 0.3301, 0.7172], ["O", 0.9567, 0.5065, 0.4319], ["N", 0.3594, 0.6872, 0.6273], ["O", 0.072, 0.9886, 0.556], ["O", 0.924, 0.173, 0.4473], ["O", 0.6198, 0.4423, 0.7686], ["O", 0.6098, 0.8555, 0.4954], ["Y", 0.3419, 0.9704, 0.7647], ["O", 0.2248, 0.4414, 0.4145], ["Y", 0.4756, 0.4926, 0.5971], ["Y", 0.2647, 0.0823, 0.874], ["Y", 0.9029, 0.802, 0.3958], ["O", 0.7906, 0.1743, 0.7095], ["O", 0.1213, 0.8297, 0.4185], ["Y", 0.7289, 0.4074, 0.4674], ["Y", 0.6823, 0.6905, 0.5023], ["O", 0.8342, 0.2593, 0.322], ["O", 0.6591, 0.6663, 0.2477], ["Y", 0.2571, 0.4766, 0.3302], ["Y", 0.8294, 0.2227, 0.617], ["Y", 0.7342, 0.9853, 0.7617], ["O", 0.5551, 0.4069, 0.5246], ["Y", 0.8802, 0.0965, 0.3554], ["O", 0.7145, 0.9955, 0.8554], ["O", 0.3736, 0.0319, 0.3561], ["Y", 0.241, 0.1401, 0.3447], ["Y", 0.375, 0.4835, 0.839], ["H", 0.878, 0.062, 0.2172], ["H", 0.062, 0.2162, 0.2697], ["H", 0.1879, 0.9545, 0.2501], ["H", 0.6581, 0.0908, 0.2437], ["H", 0.1094, 0.4015, 0.8969], ["H", 0.5131, 0.1445, 0.8808], ["H", 0.2563, 0.3021, 0.9301], ["H", 0.6304, 0.5691, 0.9146]]}, "definitions": "The barrier for holes is the channel's valence edge less the insulator's, and that for electrons is the insulator's conduction edge less the channel's. By our own rule, the glass's valence edge passes over one filled level for every 20 anions, which in oxides usually puts it 0.2 to 0.7 eV under the highest, and with nitrogen can put it further. Its conduction edge passes over up to as many empty levels that are spread over fewer than ten atoms.", "notes_on_the_results": {"why_null": "Most of this design's stacks have no gap, so charge can cross their interfaces and pin the line-up. The mean barriers are left null, as are those of each stack with no gap."}, "run_times": ["r²SCAN and HSE06 on the channel in our DFT code, 2 runs (3 to 12 atoms): 22 to 28 s each on 16 vCPUs (AMD EPYC, Intel Xeon).", "melt, quench and vibrations of the glass with PET-MAD, 6 runs (102 atoms): 1,821 to 2,378 s each on 4 vCPUs (AMD EPYC).", "r²SCAN relaxation of the glass in our DFT code, 6 runs (102 atoms): 200 to 579 s each on 16 vCPUs (AMD EPYC, Intel Xeon).", "levels of the glass in our DFT code, once with HSE06 and twice with dielectric-dependent PBE0, 6 runs (102 atoms): 327 to 630 s each on 16 vCPUs (AMD EPYC, Intel Xeon).", "melt and quench of the film with PET-MAD, 16 runs (121 atoms): 1,274 to 2,051 s each on 4 vCPUs (AMD EPYC, Intel Xeon).", "relaxation of the sheet on the film with PET-MAD and D3, 16 runs (157 atoms): 256 to 675 s each on 4 vCPUs (AMD EPYC, Intel Xeon).", "r²SCAN+rVV10 relaxation of the stack in our DFT code, 16 runs (157 atoms): 77 to 221 s each on 16 vCPUs (AMD EPYC, Intel Xeon)."]}